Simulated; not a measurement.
{"formula": "I", "space_group": "Cmce", "property": "the band gap in the modified Becke–Johnson potential, a semilocal stand-in for a hybrid", "method": {"name": "the mBJ potential, starting from the crystal as relaxed in r²SCAN+rVV10", "program": "VASP 6.6.1", "run_in": "mBJ", "in_general": "Tran and Blaha's potential (2009) is made for gaps. It is self-consistent on the ground state's structure and magnetic order, without spin–orbit coupling. In our tests against measured gaps, it erred by 0.2 eV without bias for 29 common s–p semiconductors, where r²SCAN was 0.55 too low. mBJ averaged 0.7 too low for wide-gap insulators, 0.4 for empty d shells and 1.3 for copper(I). Open d shells can be far off. VASP gives the potential and its levels, and our own scripts find the band edges.", "caveats": ["The authors of mBJ fitted its two parameters to the measured band gaps of 23 solids, and this crystal may have been among them."]}, "values": {"band_gap_in_mBJ_in_eV": 1.22, "excess_of_the_least_direct_gap_over_the_band_gap_in_mBJ_in_eV": 0.16}, "structure": {"cell": {"a": 7.337, "b": 4.545, "c": 9.757}, "sites": [["I", "8f", 0, 0.1622, 0.1207]], "relaxed_in": "r²SCAN+rVV10", "starting_structure": "a measured one from the Crystallography Open Database"}, "notes_on_the_results": {"notes": ["Band gap in mBJ, by VASP, on the structure that r²SCAN+rVV10 gave: 1.22 eV, indirect, from Γ to a point near k = (1, 0.11, 0). The least direct gap is 1.38 eV, at Γ. Here k is in the reciprocal axes of the conventional cell.", "The potential's strength c, which follows from the cell's mean of |∇ρ|/ρ, is 1.24. Becke and Johnson's own potential has c = 1.", "Band gap in r²SCAN+rVV10 itself, by our DFT code in the ground state: 1.14 eV, indirect, from Γ to a point near k = (1, 0.11, 0)."]}, "run_times": {"this_calculation": ["VASP, mBJ ground state and band-edge search (4 atoms, 60 k-points): 63 s on 16 vCPUs (AMD EPYC)."]}}